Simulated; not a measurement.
{"formula": "Ag3AsSe4", "space_group": "Pmn2_1", "property": "orbital make-up of the electronic states", "method": {"name": "r²SCAN+rVV10, with Löwdin's projections of the states", "program": "our DFT code", "known_error": "In our tests on 61 crystals, our DFT code and VASP agreed within 0.05 eV on a centre and 1 point on a share nine times in ten, but another choice of orbitals often changes a share by 10 to 60% of itself, and typically moves a centre by 0.1 eV, or by 0.3 for an early metal's d and 0.7 for a metal's p."}, "notes": ["Our DFT code projects the states on free atoms' orbitals, made orthogonal by Löwdin's method, and our own script averages over energy, so counts and shares are approximate.", "A shell's centre is the mean energy of the middle 80% of its filled states, over all its element's atoms, and its marks are the means around their 10% and 90% points. Its count includes its share of the bonds, so a formally empty shell has one too.", "Energies are from the valence-band top, and states are counted down to −12 eV, or −17 for As 4s, As 4p and Se 4p. A shell may have gaps between its marks, so its centre is a mean and needn't be a level. Weight in a distant band can pull a mark far out, and the centre too.", "The shares of the highest filled and the lowest empty state are means over any states that are degenerate with them. Those within 0.3 eV can differ, since a flatter band nearby can outweigh that state.", "The rest of the states lies in shells that aren't named, such as most elements' outer s, or in no orbital, as between the atoms. Most metals' empty p shells aren't projected on, so their neighbours' counts and shares take in part of that weight.", "These states are calculated without spin–orbit coupling, which would split Se 4p.", "The remaining notes are on the crystal's structure and ground state.", "r²SCAN+rVV10 puts Cu's and Ag's filled d levels too high, so such a compound's gap is typically 0.6 to 1.1 eV too narrow, and can close."], "caution": "The crystal's structure or ground state is in some doubt; see the notes after the results.", "values": {"filled_shells": {"Ag 4d": {"electrons_per_atom": 9.8, "centre_eV": -3.74, "lower_mark_eV": -4.8, "upper_mark_eV": -2.1}, "As 4s": {"electrons_per_atom": 1.5, "centre_eV": -12.76, "lower_mark_eV": -15.5, "upper_mark_eV": -8.5}, "As 4p": {"electrons_per_atom": 2.9, "centre_eV": null, "lower_mark_eV": null, "upper_mark_eV": -2.7}, "Se 4p": {"electrons_per_atom": 4.6, "centre_eV": -3.05, "lower_mark_eV": -5.9, "upper_mark_eV": -0.6}}, "shares_within_0.3_eV_of_the_valence_band_top_percent": {"Se 4p": 74, "Ag 4d": 22, "As 4p": 1, "the rest": 3}, "shares_within_0.3_eV_of_the_conduction_band_bottom_percent": {"Se 4p": 51, "As 4s": 14, "Ag 4d": 5, "As 4p": 1, "the rest": 29}, "shares_of_the_highest_filled_state_percent": {"Se 4p": 76, "Ag 4d": 22, "As 4p": 1, "the rest": 2}, "shares_of_the_lowest_empty_state_percent": {"Se 4p": 44, "As 4s": 14, "Ag 4d": 5, "the rest": 37}}, "structure": {"cell": {"a": 7.97, "b": 7.41, "c": 6.663}, "sites": [["Ag", "2a", 0, 0.1628, 0], ["Ag", "4b", 0.2002, 0.2793, 0.3707], ["As", "2a", 0, 0.7996, 0.3997], ["Se", "2a", 0, 0.0755, 0.576], ["Se", "2a", 0, 0.8135, 0.0469], ["Se", "4b", 0.2354, 0.6293, 0.4984]], "relaxed_in": "r²SCAN+rVV10", "starting_structure": "a calculated one from the Alexandria database"}, "ground_state": {"method": "r²SCAN+rVV10", "program": "our DFT code", "energy_above_hull_meV_per_atom": 39, "magnetic_order": "none"}, "notes_on_the_results": {"notes": ["Part of As 4p lies far down, among the s bands, which pull its lower mark down to −13.5 eV, and can pull its centre too, which comes out at −6.23 eV, so neither is given as a value.", "The remaining notes are on the crystal's structure and ground state.", "The crystal's relaxation moved far from the starting structure.", "An estimate puts this formula's other structure higher. It rests on a stored DFT result in our DFT code's r²SCAN, shifted by a fit to the scale of our DFT code's r²SCAN+rVV10. Only the shift depends on a structure that a learned potential relaxed."]}, "run_times": {"this_property": ["Our DFT code, r²SCAN+rVV10 single point with density of states (16 atoms, 80 k-points, 504-point k-mesh for the density of states): 56 s on 16 vCPUs (AMD EPYC)."]}}